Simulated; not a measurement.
{"formula": "NdCdCr2O8", "space_group": "I-4m2", "property": "relaxed structure and formation energy", "method": {"name": "r²SCAN+U (U = 1 eV on Cr)", "program": "our DFT code", "known_error": "On oxides and halides with a U in our tests, it missed measured formation enthalpies by 0.03 eV per atom and volumes by 1% on average. Its competing phases and elements may have used any of our builds. Put on one zero, their energies agreed within 0.13 meV per atom in nine of ten, but about one magnetic run in fifty ended in another state."}, "notes": ["A learned potential took the relaxation's first steps, and DFT finished it. No distortion of lower symmetry was looked for, except any that an order of spins or orbitals brings, so the crystal may be unstable against one.", "The hull is built from a list of measured and predicted phases of these elements, in the same method. Most of those were relaxed by a learned potential and then loosely by DFT, which in a few left the potential's cell as it was.", "The energies of the metals with a U, and of O₂, F₂ and Cl₂, each have a shift that is fitted to measured formation enthalpies.", "A label such as Cr1 counts that element's sites, in the structure's order.", "The formation energy is relative to double hcp Nd, hcp Cd, Cr's fitted energy and O₂'s fitted energy.", "Our list of phases has no other structure of this formula, so none was compared.", "Nd is calculated as trivalent, with its 4f electrons held in the core, so their moment and levels are left out. Its PAW file is pslibrary's, regenerated with an added f projector that was set by agreement with VASP.", "Holding 4f in the core leaves false steps in formation energy from one lanthanide to the next. In our tests against measurement, and relative to La₂O₃, the sesquioxides in plain r²SCAN are bound too weakly by 0.4 eV for each Pr, 0.25 for Nd and 0.1 for Sm, and too strongly by up to 0.1 for Tb to Er and 0.2 for Tm. Gd's and Lu's, with 4f in the valence, are 0.15 and 0.2 too weak on that scale. The steps are smaller in alloys. The energy above the hull mostly cancels these steps. A frozen 4f shell overstates the lanthanides' contraction. In our r²SCAN tests against measured cells, insulators' volumes were typically 2% too large with Pr or Nd and 1 to 2% too small with Dy to Tm, against 0.5% too large with Y, La or Lu.", "Its gap is called direct or indirect in the zone of the magnetic cell, which is twice as large as the crystal's primitive cell and folds its bands.", "r²SCAN+U can choose the wrong magnetic order, or give one to a crystal that really has none."], "caution": "Some of these results are doubtful; see the notes after them.", "values": {"formation_energy_eV_per_atom": -2.162, "energy_above_hull_meV_per_atom": 30, "band_gap_eV": 0.23, "gap_is_direct": false, "least_direct_gap_eV": 0.33, "density_g_per_cm3": 4.86, "volume_Å3_per_atom": 13.9, "magnetic_order_without_4f_moments": "antiferromagnetic", "kind_of_order_is_decided_in_this_method": true, "net_moment_without_4f_moments_μB_per_formula_unit": 0.0, "dimensions_of_bonding": 3, "is_polar": false, "nearest_neighbours_Å": {"Cr–O": 1.65, "Nd–O": 2.37, "Cd–O": 2.4}, "neighbours": {"Nd": "8 O (4 at 2.37 and 4 at 2.51 Å) [distorted NdO₈ triangular dodecahedron]", "Cd": "8 O (4 at 2.40 and 4 at 2.49 Å) [distorted CdO₈ triangular dodecahedron]", "Cr1": "4 O at 1.65 Å [CrO₄ tetrahedron, angles 104 to 112°]", "Cr2": "4 O at 1.69 Å [CrO₄ tetrahedron, angles 103 to 113°]", "O1": "1 Cr at 1.65 Å, 1 Cd at 2.40 Å and 1 Nd at 2.51 Å", "O2": "1 Cr at 1.69 Å, 1 Nd at 2.37 Å and 1 Cd at 2.49 Å"}, "shortest_distances_of_other_pairs_Å": {"Nd–Cr": 3.16, "Cd–Cr": 3.16, "Nd–Cd": 3.96, "Cr–Cr": 3.96}, "lowest_mixture_of_other_formulas": [{"formula": "CdCrO4", "space_group": "Cmcm", "share_of_atoms": 0.5, "formation_energy_eV_per_atom": -1.638, "structure_is_from": "the Materials Project"}, {"formula": "NdCrO4", "space_group": "I4_1/amd", "share_of_atoms": 0.5, "formation_energy_eV_per_atom": -2.745, "structure_is_from": "the Materials Project"}], "energy_above_that_mixture_meV_per_atom": 30}, "structure": {"cell": {"a": 7.264, "c": 6.323}, "sites": [["Nd", "2a", 0, 0, 0], ["Cd", "2c", 0, 0.5, 0.25], ["Cr", "2b", 0, 0, 0.5], ["Cr", "2d", 0, 0.5, 0.75], ["O", "8i", 0.1786, 0, 0.6601], ["O", "8i", 0.3178, 0, 0.0842]], "relaxed_in": "r²SCAN+U (U = 1 eV on Cr)", "before_relaxation": {"source": "a calculated one from the Alexandria database", "space_group": "I-4m2", "cell": {"a": 7.383, "c": 6.371}, "sites": [["Nd", "2a", 0, 0, 0], ["Cd", "2c", 0, 0.5, 0.25], ["Cr", "2b", 0, 0, 0.5], ["Cr", "2d", 0, 0.5, 0.75], ["O", "8i", 0.1774, 0, 0.662], ["O", "8i", 0.3164, 0, 0.0827]]}}, "notes_on_the_results": {"notes": ["Through its 8 O, Nd shares edges with 4 Cd and 2 Cr, and corners with 4 Cr. Through its 8 O, Cd shares edges with 4 Nd and 2 Cr, and corners with 4 Cr. Through its 4 O, Cr1 shares edges with 2 Nd, and corners with 4 Cd. Through its 4 O, Cr2 shares edges with 2 Cd, and corners with 4 Nd.", "Occupations of the d shells' natural orbitals, out of 1 for each spin, with U = 1 eV on Cr: Cr1, majority 0.45, 0.44 × 2, 0.43 × 2 and minority 0.44 × 2, 0.43, 0.42 × 2; Cr2, majority 0.91, 0.44, 0.42, 0.40 × 2 and minority 0.37 × 2, 0.36, 0.34, 0.26.", "The electrons with a U may settle in several states, and this is the lowest that a search found in this cell.", "In our tests on oxides of tetravalent or pentavalent Cr, so narrow a gap in r²SCAN with a U was typically a quarter of HSE06's. So it may be several times too narrow, though the only one that we could set against measurement was too wide."]}, "run_times": {"relaxation_and_ground_state": ["The learned potential PET-OMat, first guess at the structure, which DFT may not use (12 atoms): 11 s on 4 vCPUs (AMD EPYC).", "Our DFT code, r²SCAN+U single point, 12 runs: from 6 s (12 atoms, 192 k-points, light settings) to 12 s (24 atoms, 18 k-points, spin-polarised, light settings) on 4 vCPUs (AMD EPYC), summing to 2.0 min.", "Our DFT code, r²SCAN+U single point, 16 runs (spin-polarised): from 16 s (12 atoms, 8×8×8 k-mesh) to 3.0 min (24 atoms, 256 k-points) on 16 vCPUs (Intel Xeon), summing to 15 min.", "Our DFT code, r²SCAN+U search for the lowest filling of the orbitals, 2 runs (spin-polarised, light settings): 16 s (24 atoms, 9 k-points) and 45 s (12 atoms, 3×3×3 k-mesh) on 4 vCPUs (AMD EPYC).", "Our DFT code, r²SCAN+U relaxation, 6 runs: from 14 s (12 atoms, 6×6×6 k-mesh, 6 steps) to 50 s (48 atoms, 3×3×3 k-mesh, spin-polarised, 4 steps) on 16 vCPUs (Intel Xeon), summing to 3.6 min.", "Our DFT code, r²SCAN+U single point with band energies, 2 runs (24 atoms, 256 k-points, spin-polarised): 48 s (bands at 132 k-points) and 69 s (bands at 15 k-points) on 16 vCPUs.", "Together these used 5.7 vCPU-hours."]}}